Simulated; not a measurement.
{"formula": "CsSr2BiO5", "space_group": "Immm", "property": "relaxed structure and formation energy", "method": {"name": "r²SCAN", "program": "dft", "known_error": "On oxides and halides in our tests, it missed measured formation enthalpies by 0.07 eV per atom and volumes by 1% on average. Its competing phases and elements may have used any of our builds. Put on one zero, their energies agreed within 0.13 meV per atom in nine of ten, but about one magnetic run in fifty ended in another state."}, "notes": ["A learned potential took the relaxation's first steps, and DFT finished it. No distortion of lower symmetry was looked for, except any that an order of spins or orbitals brings, so the crystal may be unstable against one.", "The values with spin–orbit coupling rest on a further run, with no atom moved. All the others leave it out. In our tests on four compounds of Pb, formation energies lay 0.12 eV per atom below measured enthalpies on average without the coupling, and 0.03 below with it.", "The hull is built from a list of measured and predicted phases of these elements, in the same method. Most of those were relaxed by a learned potential and then loosely by DFT, which in a few left the potential's cell as it was.", "Without spin–orbit coupling, which lowers free atoms of Tl, Pb, Bi and Po, the cohesive energy is too high.", "A label such as O1 counts that element's sites, in the structure's order.", "The formation energy is relative to bcc Cs, fcc Sr (ferromagnetic in r²SCAN, unlike the real metal; the moments lower that metal by about 8 meV per Sr atom), rhombohedral Bi and O₂ molecules.", "Our list of phases has no other structure of this formula, so none was compared.", "The gap in r²SCAN is typically 20 to 30% too narrow, by our tests."], "values": {"formation_energy_eV_per_atom": -2.109, "energy_above_hull_meV_per_atom": 0, "cohesive_energy_eV_per_atom": 4.42, "band_gap_eV": 1.78, "gap_is_direct": false, "least_direct_gap_eV": 1.87, "density_g_per_cm3": 6.24, "volume_Å3_per_atom": 17.65, "magnetic_order": "none", "formation_energy_with_spin_orbit_eV_per_atom": -2.059, "band_gap_with_spin_orbit_eV": 1.82, "least_direct_gap_with_spin_orbit_eV": 1.91, "dimensions_of_bonding": 3, "is_polar": false, "nearest_neighbours_Å": {"Bi–O": 2.1, "Sr–O": 2.44, "Cs–O": 3.23}, "neighbours": {"Cs": "10 O (2 at 3.23 and 8 at 3.24 Å)", "Sr": "7 O (2 at 2.44, 1 at 2.57 and 4 at 2.73 Å)", "Bi": "6 O (4 at 2.10 and 2 at 2.14 Å) [BiO₆ octahedron, angles 82 to 98°]", "O1": "2 Bi at 2.14 Å (180° apart), 2 Sr at 2.57 Å and 2 Cs at 3.23 Å", "O2": "1 Bi at 2.10 Å, 3 Sr (1 at 2.44 and 2 at 2.73 Å) and 2 Cs at 3.24 Å"}, "shortest_distances_of_other_pairs_Å": {"Sr–Bi": 3.34, "Cs–Sr": 3.83, "Cs–Bi": 3.87, "Sr–Sr": 3.92}, "lowest_mixture_of_other_formulas": [{"formula": "Sr6Bi2O11", "space_group": "P1", "share_of_atoms": 0.704, "formation_energy_eV_per_atom": -2.376, "structure_is_by_analogy": true}, {"formula": "Cs3BiO4", "space_group": "P-1", "share_of_atoms": 0.296, "formation_energy_eV_per_atom": -1.389, "structure_is_by_analogy": true}], "energy_above_that_mixture_meV_per_atom": -26}, "structure": {"cell": {"a": 4.277, "b": 6.462, "c": 11.492}, "sites": [["Cs", "2a", 0, 0, 0], ["Sr", "4j", 0.5, 0, 0.2765], ["Bi", "2c", 0.5, 0.5, 0], ["O", "2d", 0.5, 0, 0.5], ["O", "8l", 0, 0.2145, 0.3622]], "relaxed_in": "r²SCAN", "before_relaxation": {"source": "a guess, made by putting other elements into another crystal's structure, and relaxing or resizing it with learned potentials", "space_group": "Immm", "cell": {"a": 4.29, "b": 6.465, "c": 11.475}, "sites": [["Cs", "2a", 0, 0, 0], ["Sr", "4j", 0.5, 0, 0.277], ["Bi", "2c", 0.5, 0.5, 0], ["O", "2d", 0.5, 0, 0.5], ["O", "8l", 0, 0.2136, 0.3614]]}}, "notes_on_the_results": {"notes": ["Through its 7 O, Sr shares faces with 2 Bi, edges with 6 Sr, and corners with 1 Sr and 2 Bi. Through its 6 O, Bi shares faces with 4 Sr, and corners with 4 Sr and 2 Bi (Bi–O–Bi 180°). That count leaves out Cs.", "The relaxed crystal is itself among the listed phases, one built by analogy with a form of RbSr₂BiO₅.", "No moments survive from a start with parallel spins.", "The band gap is indirect, from the zone-boundary point k = (0.5, 0, 0.5) to Γ. The least direct gap lies at Γ. Here k is in the reciprocal axes of the conventional cell."]}, "run_times": {"relaxation_and_ground_state": ["The learned potential PET-MAD, first guess at the structure, which DFT may not use (9 atoms): 14 s on 4 vCPUs (AMD EPYC).", "r²SCAN single point, 3 runs (9 atoms): from 6 s (45 k-points) to 14 s (240 k-points) on 4 vCPUs (Intel Xeon), summing to 31 s.", "r²SCAN relaxation (9 atoms, 72 k-points, 5 steps): 11 s on 4 vCPUs (Intel Xeon).", "r²SCAN single point with band energies, 3 runs (9 atoms, 72 k-points): from 7 s (bands at 19 k-points) to 11 s (bands at 79 k-points) on 4 vCPUs, summing to 27 s.", "r²SCAN+SOC single point with band energies (9 atoms, 45 k-points, bands at 11 k-points): 14 s on 4 vCPUs (AMD EPYC).", "Together these used 6.5 vCPU-minutes."]}}